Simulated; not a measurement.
{"formula": "BaSrFe2O6", "space_group": "P4/mmm", "property": "plasma frequency and Fermi velocity", "method": {"name": "r²SCAN+U (U = 2.5 eV on Fe)", "program": "The DFT code and BoltzTraP2 26.3.1", "known_error": "In our tests on 28 metals, its plasma frequencies missed the measured ones by 13% in the median and were mostly too high, most of all in the magnets Fe and FeSn, at 1.7 and 2.6 times the measured."}, "notes": ["BoltzTraP2 interpolated the bands from 405 irreducible k-points. The sums over the Fermi surface are at 300 K, without spin–orbit coupling. The plasma frequency is Drude's, unscreened. All electrons are taken to have one mean free path λ, which isn't calculated. Correlations that make electrons heavier are left out.", "These figures depend on the U, and this method can leave a real Mott insulator metallic.", "These are the figures of the magnetic order that is given, and can change much with that order.", "The remaining notes are on the crystal's structure and ground state.", "r²SCAN+U can choose the wrong magnetic order, or give one to a crystal that really has none."], "caution": "The crystal's structure or ground state is in some doubt; see the notes after the results.", "structure": {"cell": {"a": 3.906, "c": 7.809}, "sites": [["Ba", "1a", 0, 0, 0], ["Sr", "1b", 0, 0, 0.5], ["Fe", "2h", 0.5, 0.5, 0.2546], ["O", "1c", 0.5, 0.5, 0], ["O", "1d", 0.5, 0.5, 0.5], ["O", "4i", 0, 0.5, 0.2595]], "relaxed_in": "r²SCAN+U (U = 2.5 eV on Fe)", "starting_structure": "a calculated one from the Alexandria database"}, "values": {"plasma_frequency_eV": 3.29, "rms_fermi_velocity_1e5_m_per_s": 6.3, "resistivity_times_mean_free_path_1e-16_ohm_m2": 30.4, "lowest_plasma_frequency_eV": 3.27, "highest_plasma_frequency_eV": 3.3, "resistivity_times_mean_free_path_along_best_axis_1e-16_ohm_m2": 29.9, "resistivity_times_mean_free_path_along_worst_axis_1e-16_ohm_m2": 31.2, "spin_polarisation_of_current_percent": 100}, "ground_state": {"method": "r²SCAN+U", "program": "dft", "energy_above_hull_meV_per_atom": 26, "magnetic_order": "ferromagnetic"}, "notes_on_the_results": {"notes": ["The plasma frequency is 3.30 eV in the ab plane and 3.27 along c, with a root mean square of 3.29.", "The resistivity times λ is 29.9 × 10⁻¹⁶ Ω m² in the ab plane and 31.2 along c, with a harmonic mean of 30.4.", "The mean plasma frequency is 3.29 eV for the majority spin and 0.09 eV for the minority spin, which add in squares. In these sums the two spins have 0.12 and 0.00 states per eV and atom. With one relaxation time, the current's spin polarisation is 100%, in favour of the majority spin.", "The remaining notes are on the crystal's structure and ground state.", "The Fe ions lie on a symmetry axis and, by a rough count from the net moment, may have their d level partly filled, and no run started from a Jahn–Teller distortion that alternates from ion to ion. So r²SCAN+U could have missed a gap that needs such a distortion, or an order of the orbitals or charges.", "The crystal comes out as a metal with its U, which suits insulators: a U favours moments, and an order of charges or orbitals that would open a gap can be missed."]}, "run_times": {"this_property": ["r²SCAN+U single point with band energies, 5 runs (10 atoms, 784 k-points, spin-polarised): from 15 s (bands at 72 k-points) to 26 s (bands at 320 k-points) on 16 vCPUs (AMD EPYC), summing to 1.7 min.", "BoltzTraP2, band interpolation and Boltzmann transport, 3 runs (10 atoms, 11 bands): from 15 s (72 irreducible k-points) to 17 s (405 irreducible k-points) on 4 vCPUs (AMD EPYC), summing to 47 s.", "Together these used 30 vCPU-minutes."]}}